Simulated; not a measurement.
{"formula": "TaNb2Mn", "space_group": "P4/mmm", "property": "orbital make-up of the electronic states", "method": {"name": "r²SCAN, with Löwdin's projections of the states", "program": "our DFT code", "known_error": "In our tests on 61 crystals, our DFT code and VASP agreed within 0.05 eV on a centre and 1 point on a share nine times in ten, but another choice of orbitals often changes a share by 10 to 60% of itself, and typically moves a centre by 0.1 eV, or by 0.3 for an early metal's d and 0.7 for a metal's p."}, "notes": ["Our DFT code projects the states on free atoms' orbitals, made orthogonal by Löwdin's method, and our own script averages over energy, so counts and shares are approximate.", "A shell's centre is the mean energy of the middle 80% of its filled states, over all its element's atoms, and its marks are the means around their 10% and 90% points. Its count includes its share of the bonds, so a formally empty shell has one too.", "Energies are from the Fermi level, and states are counted down to −12 eV, or −17 for Ta 5d and Nb 4d. A shell may have gaps between its marks, so its centre is a mean and needn't be a level. Weight in a distant band can pull a mark far out, and the centre too.", "Densities of states are of both spins, and are converged to about 5%, except beside narrow peaks and in dips. Those at the Fermi level are averaged over about 0.1 eV, so beside a steep edge they take in its tail.", "The rest of the states lies in shells that aren't named, such as most elements' outer s, or in no orbital, as between the atoms. Most metals' empty p shells aren't projected on, so their neighbours' counts and shares take in part of that weight.", "These states are calculated without spin–orbit coupling, which would split Ta 5d.", "The remaining notes are on the crystal's structure and ground state.", "r²SCAN can give a metal moments that are too large, or that the real one lacks, and can choose the wrong order."], "values": {"filled_shells": {"Ta 5d": {"electrons_per_atom": 4.0, "centre_eV": -1.82, "lower_mark_eV": -3.7, "upper_mark_eV": -0.4}, "Nb 4d": {"electrons_per_atom": 4.3, "centre_eV": -1.96, "lower_mark_eV": -3.8, "upper_mark_eV": -0.4}, "Mn 3d": {"electrons_per_atom": 5.7, "centre_eV": -2.12, "lower_mark_eV": -3.4, "upper_mark_eV": -0.5}}, "states_at_the_fermi_level_per_eV_per_atom": 1.06, "mean_states_per_eV_per_atom_in_ranges_from_the_fermi_level": {"−1.5 to 0 eV": 1.31, "−0.3 to 0 eV": 1.2, "0 to 0.3 eV": 0.79, "0 to 1.5 eV": 0.75}, "shares_at_the_fermi_level_percent": {"Nb 4d": 42, "Mn 3d": 23, "Ta 5d": 19, "the rest": 16}, "states_at_the_fermi_level_per_eV_per_atom_of_its_element": {"Ta 5d": 0.8, "Nb 4d": 0.89, "Mn 3d": 0.97}}, "structure": {"cell": {"a": 3.234, "c": 6.424}, "sites": [["Ta", "1a", 0, 0, 0], ["Nb", "2h", 0.5, 0.5, 0.259], ["Mn", "1b", 0, 0, 0.5]], "relaxed_in": "r²SCAN", "starting_structure": "a calculated one from the Alexandria database"}, "ground_state": {"method": "r²SCAN", "program": "our DFT code", "energy_above_hull_meV_per_atom": 119, "magnetic_order": "antiferromagnetic"}, "notes_on_the_results": {"notes": ["Within 1.5 eV of the Fermi level the density of states, per eV and atom and averaged over about 0.1 eV, is highest (1.49) at −0.45 eV. Within 1.5 eV of the Fermi level it is lowest (0.48) at +1.45 eV."]}, "run_times": {"this_property": ["Our DFT code, r²SCAN single point with density of states (8 atoms, 363 k-points, 2,000-point k-mesh for the density of states, spin-polarised): 15 s on 16 vCPUs (Intel Xeon)."]}}